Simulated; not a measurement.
{"formula": "Mg2PN3", "space_group": "Cmc2_1", "property": "surface energy and band edges", "of": {"face": "(0 0 1)", "terminations": ["P, with 2 Mg at 0.10 Å beneath it as cut", "N, with 2 N at 0.35 Å beneath it as cut"]}, "method": {"name": "r²SCAN on a slab", "program": "dft"}, "notes": ["The cut breaks 14.6 Mg–N (2.14 to 2.60 Å) and 3.6 P–N (1.69 Å) bonds per nm², for the two new faces together.", "The slab's two sides differ, so its energy and stress are their means, and any pair of numbers is in the order of the terminations.", "The slab is bare and stoichiometric. A learned potential (PET-OMat) chose its cut.", "The remaining notes are on the crystal's structure and ground state.", "The gap in r²SCAN is typically 20 to 30% too narrow, by our tests."], "caution": "Some of these results are doubtful; see the notes after them.", "values": {"mean_surface_energy_J_per_m2": null, "ionisation_energy_eV": null, "electron_affinity_eV": null}, "structure": {"cell": {"a": 9.724, "b": 5.653, "c": 4.707}, "sites": [["Mg", "8b", 0.1633, 0.1662, 0], ["P", "4a", 0, 0.338, 0.4778], ["N", "4a", 0, 0.3901, 0.1233], ["N", "8b", 0.1405, 0.1969, 0.5496]], "relaxed_in": "r²SCAN", "starting_structure": "a calculated one from the Materials Project", "slab": {"atoms": 60, "thickness_A": 23.5, "surface_cell": {"a": 5.62, "b": 5.62, "gamma": 119.7}}}, "ground_state": {"method": "r²SCAN", "program": "dft", "energy_above_hull_meV_per_atom": 0, "magnetic_order": "none"}, "notes_on_the_results": {"notes": ["As cut, the slab has an electric field inside, from a polar cut or from charge that passes between its sides, and it wasn't relaxed. Another termination of this face needn't have one. Such a field tilts a slab's levels, and makes its energy depend on its thickness. So its figures are unreliable, and none is given as a value."], "on_the_method": {"known_error": "None applies, since it gives no value."}}, "run_times": {"this_property": ["The learned potential PET-OMat, first guess at the structure, which DFT may not use (12 atoms): 11 s on 4 vCPUs (AMD EPYC).", "The learned potential PET-OMat, screening and relaxations of candidate slabs, 4 runs (at most 128 atoms): from 88 s (1 face) to 6.7 min (13 faces) on 16 vCPUs (Intel Xeon), summing to 12 min.", "r²SCAN relaxation in a fixed cell, 6 runs (cell with vacuum): from 51 s (36 atoms, 12 k-points, 4 steps) to 6.9 min (72 atoms, 8 k-points, 5 steps) on 16 vCPUs, summing to 16 min.", "r²SCAN single point, 8 runs: from 8 s (12 atoms, 96 k-points) to 1.7 min (36 atoms, 20 k-points, cell with vacuum) on 4 vCPUs, summing to 5.1 min.", "r²SCAN single point, 8 runs: from 7 s (12 atoms, 1,400 k-points) to 10 min (60 atoms, 16 k-points, cell with vacuum) on 16 vCPUs, summing to 19 min.", "r²SCAN single point with band energies, 3 runs (cell with vacuum): from 76 s (72 atoms, 15 k-points, bands at 18 k-points) to 2.9 min (60 atoms, 20 k-points, bands at 28 k-points) on 16 vCPUs, summing to 6.2 min.", "r²SCAN single point with band energies, 2 runs (12 atoms, bands at 1 k-point): 5 s (48 k-points) and 7 s (75 k-points) on 4 vCPUs (Intel Xeon).", "HSE06 single point with band energies (12 atoms, 48 k-points, bands at 5 k-points): 38 s on 16 vCPUs (Intel Xeon).", "HSE06 single point, 3 runs (cell with vacuum): from 60 s to 3.4 min (both of those: 36 atoms, 9 k-points) on 16 vCPUs (AMD EPYC), summing to 7.3 min.", "Together these used 17 vCPU-hours.", "These runs were for 4 cuts of its faces together."]}}